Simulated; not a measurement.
{"formula": "Ba2Cu2CmNbO8", "space_group": "P4/mmm", "property": "Bader charges", "method": {"name": "r²SCAN+U (U = 3 eV on Cu), with Bader's analysis of the density", "program": "our DFT code", "known_error": "In our tests on over 100 crystals, our DFT code's and VASP's mean charges of an element differed by 0.01 e in the median, and by about 0.3 e at most, in perchlorates, where our DFT code's match a calculation with all the electrons."}, "notes": ["A Bader charge is not an oxidation state: in a salt it's usually smaller, and in an alloy it also counts how the atoms share the space.", "Our own script averages the atoms' charges, and gives any maximum of the density on a bond between two like atoms of a non-metal or metalloid to those atoms.", "The values leave out spin–orbit coupling.", "The remaining notes are on the crystal's structure and ground state.", "Nearly all the compounds of Cm from which the hull is built are copies of like elements' compounds, so a missing competing phase is likelier than usual.", "The ground state's band edges weren't searched for again with spin–orbit coupling, so its gap with that may be too wide. The ground state's two gaps alone don't show whether spin–orbit coupling has inverted the bands.", "In our tests on ten oxides and oxychlorides of divalent Cu, the gap in r²SCAN with a U missed measured ones by 0.4 eV on average, and was from 1.0 too narrow to 0.4 too wide.", "With spin–orbit coupling a gap in r²SCAN+U is usually too narrow, unless the bands are inverted, so it needn't be nearer the real one than the gap without.", "r²SCAN+U can choose the wrong magnetic order, or give one to a crystal that really has none."], "structure": {"cell": {"a": 3.963, "c": 11.954}, "sites": [["Ba", "2g", 0, 0, 0.3042], ["Cu", "2h", 0.5, 0.5, 0.141], ["Cm", "1a", 0, 0, 0], ["Nb", "1d", 0.5, 0.5, 0.5], ["O", "2e", 0, 0.5, 0.5], ["O", "2h", 0.5, 0.5, 0.3359], ["O", "4i", 0, 0.5, 0.1253]], "relaxed_in": "r²SCAN+U (U = 3 eV on Cu)", "starting_structure": "a guess, made by putting other elements into another crystal's structure, with its cell estimated from like compounds, by learned potentials and a fit to DFT's volumes"}, "values": {"mean_charges_e": {"Ba": 1.59, "Cu": 1.1, "Cm": 2.11, "Nb": 2.86, "O": -1.29}, "mean_basin_volumes_Å3": {"Ba": 21.8, "Cu": 10.0, "Cm": 16.1, "Nb": 8.6, "O": 12.4}}, "ground_state": {"method": "r²SCAN+U", "program": "our DFT code", "energy_above_hull_meV_per_atom": 0, "magnetic_order": "antiferromagnetic"}, "run_times": {"this_property": ["Our DFT code, r²SCAN+U single point with Bader charges (28 atoms, 100 k-points, spin-polarised): 2.1 min on 16 vCPUs (Intel Xeon)."]}}